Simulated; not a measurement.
{"material": "amorphous Si₉₀Ti₁₀ oxide", "family": "silicate glasses and oxynitrides", "design": {"base": "Si", "second": "Ti", "second_percent": 10, "third": null, "third_percent": 0, "fourth": null, "fourth_percent": 0, "nitrogen": 0}, "nominal_atomic_percent": {"O": 66.67, "Si": 30.0, "Ti": 3.33}, "method": "One cell of this glass, which learned potentials quenched from the melt and DFT then relaxed. One cell's values scatter about the glass's. Springs kept the hot anions from pairing. So fast a quench leaves more disorder than a real glass has, and the composition may really crystallise or unmix. VASP then calculated the cells in r²SCAN+rVV10 at one k-point, without spin. A cell counts as relaxed if no force is over 0.15 eV/Å. A learned potential proposes how the ions follow a strain or a field, and directions in which it slides are pinned. That can leave one cell's modulus a fifth too high. The moduli are Voigt's averages, an upper bound. Neighbours are counted within 1.32 times the cation's usual distance to its three nearest anions, and their means are over the cations. The mean bond length averages each kind of bond's median. The formation energy is from the elements' crystals and molecules, whose runs had their own cutoff and k-meshes, with no correction. The electrons' responses are plain r²SCAN's. The spectrum is of independent electrons on a finer mesh, with the empty bands raised by HSE06's shift. Tauc's line is fitted where α is 30,000 to 100,000 per cm, and no gap is given where it ends well below the cells' lowest transitions. The index is at 633 nm, from ε∞ in a finite field, with that spectrum's dispersion.", "check_against_measurements": {"summary": "Against measurements on dense films and bulk glasses of oxides and oxynitrides, this method's mean error, and its root-mean-square error in a change, were: density 1% low and 5% (45 cases); Young's modulus 18% low and 21% (29 cases); index 1% high and 3% (34 cases); dielectric constant κ 3% low and 37% (76 cases); Tauc gap 13% low and 23% (31 cases, and 1 with no value). Over amorphous materials of all sorts, they were 1% high and 2% for 50 bond lengths, and 1% high and 13% for 53 coordination numbers. No formation energy or thermal conductivity was compared.", "properties": {"density": {"bar": "met", "least_change_taken_as_resolved": "12%"}, "Young's modulus": {"bar": "missed, with an error in a change of 21% (23% among films), against a bar of 11% and 64% for predicting no change", "least_change_taken_as_resolved": "26%"}, "refractive index": {"bar": "missed, with an error in a change of 4.1% among films, against a bar of 3.5% and 19% for predicting no change", "least_change_taken_as_resolved": "7%"}, "dielectric constant κ": {"bar": "missed, with an error in a change of 37% (45% among films), against a bar of 15% and 90% for predicting no change", "least_change_taken_as_resolved": "57%"}, "Tauc gap": {"bar": "missed, with an error in a change of 23%, against a bar of 9% and 39% for predicting no change", "least_change_taken_as_resolved": "26%"}, "mean bond length": {"bar": "missed, with an error in a change of 2.7% among films, against a bar of 2% and 22% for predicting no change", "least_change_taken_as_resolved": "4%"}, "mean coordination number": {"bar": "missed, with an error in a change of 13% (15% among films), against a bar of 10% and 69% for predicting no change", "least_change_taken_as_resolved": "17%"}}}, "atoms_in_the_cell": {"O": 66, "Si": 30, "Ti": 3}, "density_g_per_cm3": 2.353, "youngs_modulus_gpa": 72.669, "mean_coordination": 4.061, "mean_bond_length_angstrom": 1.639, "formation_energy_ev_per_atom": -2.993, "static_dielectric_constant": 4.318, "refractive_index": 1.526, "tauc_gap_ev": 5.856, "bulk_modulus_gpa": 44.045, "shear_modulus_gpa": 29.66, "electronic_dielectric_constant": 2.296, "hse06_gap_between_levels_at_gamma_ev": 5.581, "failures": [], "structure_from_the_learned_potential": {"cubic_cell_side_angstrom": 11.304, "positions_angstrom": {"O": [[4.95, 9.369, 6.704], [9.694, 7.525, 10.668], [5.412, 9.286, 11.033], [3.855, 11.157, 0.784], [0.715, 3.665, 1.177], [11.191, 8.828, 6.006], [9.6, 10.793, 6.965], [3.03, 9.209, 8.655], [8.581, 5.222, 11.289], [10.07, 5.834, 2.642], [3.976, 10.51, 4.251], [4.388, 8.963, 2.138], [9.158, 5.816, 8.226], [6.778, 10.41, 4.321], [1.164, 6.231, 1.493], [0.985, 3.65, 4.4], [10.93, 10.773, 1.425], [6.591, 3.509, 10.687], [1.861, 3.323, 9.068], [0.139, 6.742, 8.72], [6.718, 4.881, 8.433], [2.712, 4.701, 11.214], [0.753, 8.838, 10.086], [9.143, 0.406, 9.639], [0.082, 4.38, 7.54], [5.172, 6.527, 4.838], [3.168, 8.03, 4.321], [6.118, 2.391, 8.246], [5.233, 7.86, 8.841], [10.921, 1.995, 8.491], [10.752, 10.106, 3.739], [10.947, 1.742, 11.061], [8.208, 7.265, 1.605], [10.538, 1.937, 2.422], [2.014, 11.144, 10.223], [10.608, 6.363, 6.128], [8.529, 9.753, 2.321], [10.026, 8.925, 8.459], [7.02, 0.03, 7.678], [2.82, 4.541, 2.579], [0.549, 7.21, 3.963], [6.996, 7.164, 10.64], [1.42, 2.236, 6.677], [8.735, 3.168, 3.984], [9.315, 7.72, 4.233], [7.29, 6.307, 6.327], [8.393, 2.988, 1.305], [7.392, 1.838, 5.873], [3.521, 7.251, 6.864], [0.834, 10.383, 7.938], [7.446, 9.312, 9.319], [7.467, 5.998, 3.661], [6.237, 10.815, 1.75], [1.992, 9.834, 2.75], [8.532, 4.03, 6.531], [10.725, 8.214, 1.82], [9.0, 3.026, 9.981], [3.235, 2.109, 10.896], [1.583, 1.139, 1.351], [3.193, 2.862, 4.722], [8.105, 0.931, 2.917], [1.264, 0.927, 4.357], [5.05, 0.881, 6.266], [6.437, 4.149, 5.033], [2.792, 5.523, 5.062], [4.388, 3.977, 9.374]], "Si": [[0.762, 2.985, 7.938], [7.403, 10.785, 2.869], [2.507, 4.244, 4.141], [8.937, 2.267, 2.65], [7.796, 3.27, 5.297], [3.658, 6.853, 5.295], [2.671, 0.696, 0.127], [7.898, 5.254, 7.405], [10.681, 5.804, 7.634], [8.391, 6.816, 0.06], [10.785, 7.962, 9.572], [3.372, 9.296, 3.36], [5.957, 3.682, 9.198], [8.745, 6.721, 3.037], [1.686, 9.89, 9.243], [1.873, 4.786, 1.284], [3.044, 3.529, 10.132], [0.251, 2.135, 1.164], [9.989, 1.77, 9.774], [1.669, 2.285, 5.085], [6.564, 5.774, 4.969], [4.166, 8.441, 7.777], [10.808, 9.783, 7.235], [8.131, 3.69, 11.176], [0.04, 6.861, 2.456], [4.995, 10.042, 1.081], [6.381, 1.363, 7.048], [10.727, 7.584, 5.082], [6.266, 8.429, 9.951], [10.134, 9.659, 2.276]], "Ti": [[5.303, 10.599, 5.426], [8.44, 10.554, 8.439], [0.751, 11.114, 2.971]]}}, "structure_relaxed_by_dft": {"cubic_cell_side_angstrom": 11.295, "positions_angstrom": {"O": [[4.913, 9.376, 6.691], [9.691, 7.528, 10.667], [5.43, 9.277, 11.024], [3.85, 11.136, 0.786], [0.714, 3.653, 1.161], [11.189, 8.824, 5.992], [9.588, 10.783, 6.95], [3.027, 9.214, 8.657], [8.605, 5.216, 11.285], [10.058, 5.825, 2.64], [3.966, 10.518, 4.238], [4.387, 8.95, 2.139], [9.16, 5.826, 8.235], [6.772, 10.41, 4.33], [1.148, 6.227, 1.469], [0.969, 3.644, 4.387], [10.917, 10.771, 1.418], [6.587, 3.53, 10.686], [1.851, 3.282, 9.072], [0.156, 6.742, 8.727], [6.714, 4.873, 8.415], [2.707, 4.702, 11.189], [0.745, 8.856, 10.087], [9.119, 0.393, 9.63], [0.086, 4.374, 7.553], [5.159, 6.52, 4.856], [3.161, 8.03, 4.325], [6.142, 2.368, 8.268], [5.233, 7.857, 8.822], [10.898, 1.976, 8.472], [10.745, 10.107, 3.737], [10.934, 1.725, 11.046], [8.201, 7.259, 1.604], [10.53, 1.931, 2.422], [2.013, 11.158, 10.21], [10.615, 6.358, 6.137], [8.519, 9.741, 2.334], [10.023, 8.914, 8.442], [7.001, 11.293, 7.643], [2.8, 4.538, 2.566], [0.553, 7.196, 3.954], [6.995, 7.14, 10.624], [1.414, 2.235, 6.662], [8.732, 3.174, 3.984], [9.311, 7.708, 4.238], [7.299, 6.321, 6.327], [8.392, 2.985, 1.306], [7.41, 1.843, 5.891], [3.498, 7.245, 6.869], [0.829, 10.386, 7.932], [7.453, 9.28, 9.299], [7.455, 6.0, 3.665], [6.233, 10.808, 1.751], [1.979, 9.802, 2.728], [8.55, 4.043, 6.532], [10.715, 8.213, 1.824], [8.986, 3.018, 9.97], [3.248, 2.114, 10.906], [1.581, 1.13, 1.351], [3.186, 2.864, 4.704], [8.099, 0.933, 2.915], [1.274, 0.92, 4.341], [5.045, 0.91, 6.249], [6.442, 4.151, 5.058], [2.771, 5.522, 5.054], [4.383, 3.962, 9.346]], "Si": [[0.754, 2.968, 7.934], [7.395, 10.78, 2.875], [2.491, 4.246, 4.129], [8.932, 2.269, 2.653], [7.808, 3.274, 5.307], [3.642, 6.848, 5.299], [2.676, 0.7, 0.133], [7.904, 5.264, 7.406], [10.685, 5.801, 7.644], [8.392, 6.808, 0.059], [10.781, 7.965, 9.57], [3.366, 9.289, 3.357], [5.957, 3.68, 9.192], [8.734, 6.715, 3.038], [1.683, 9.9, 9.24], [1.863, 4.785, 1.264], [3.043, 3.522, 10.117], [0.245, 2.122, 1.158], [9.972, 1.757, 9.762], [1.665, 2.284, 5.073], [6.558, 5.779, 4.978], [4.15, 8.438, 7.773], [10.802, 9.777, 7.22], [8.131, 3.692, 11.17], [0.036, 6.855, 2.446], [4.997, 10.026, 1.08], [6.383, 1.359, 7.048], [10.727, 7.568, 5.08], [6.267, 8.408, 9.939], [10.123, 9.659, 2.273]], "Ti": [[5.288, 10.609, 5.422], [8.429, 10.534, 8.42], [0.759, 11.101, 2.964]]}}, "run_times": ["melt and quench on the learned potential PET-MAD-S 1.6, 4 runs (99 atoms): 2,893 to 7,351 s each on 4 vCPUs (AMD EPYC, Intel Xeon).", "r²SCAN+rVV10 relaxation in VASP, 6 runs (99 to 102 atoms): 250 to 621 s each on 16 vCPUs (AMD EPYC, Intel Xeon).", "r²SCAN response to a field in VASP, 4 runs (99 to 102 atoms): 896 to 1,639 s each on 16 vCPUs (AMD EPYC, Intel Xeon).", "r²SCAN response to a field in VASP (again, by damped steps, as the Born charges had missed their sum rule), 2 runs (99 atoms): 1,004 to 1,491 s each on 16 vCPUs (Intel Xeon).", "r²SCAN+rVV10 force constants in VASP, 4 runs (99 to 102 atoms): 470 to 742 s each on 16 vCPUs (AMD EPYC, Intel Xeon).", "r²SCAN+rVV10 elastic constants in VASP, 6 runs (99 to 102 atoms): 766 to 2,201 s each on 16 vCPUs (AMD EPYC, Intel Xeon).", "HSE06 levels in VASP, 4 runs (99 to 102 atoms): 141 to 294 s each on 16 vCPUs (AMD EPYC, Intel Xeon).", "r²SCAN optical spectrum in VASP, 4 runs (99 to 102 atoms): 630 to 977 s each on 16 vCPUs (AMD EPYC).", "melt and quench on the learned potential PET-MAD-S 1.6 (with VASP's single points, to correct its pressure), 2 runs (102 atoms): 5,487 to 5,518 s each on 4 vCPUs (AMD EPYC)."]}